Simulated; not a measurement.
{"formula": "Sm3MnAlS7", "space_group": "P6_3", "property": "orbital make-up of the electronic states", "method": {"name": "r²SCAN, with Löwdin's projections of the states", "program": "our DFT code", "known_error": "In our tests on 61 crystals, our DFT code and VASP agreed within 0.05 eV on a centre and 1 point on a share nine times in ten, but another choice of orbitals often changes a share by 10 to 60% of itself, and typically moves a centre by 0.1 eV, or by 0.3 for an early metal's d and 0.7 for a metal's p."}, "notes": ["Our DFT code projects the states on free atoms' orbitals, made orthogonal by Löwdin's method, and our own script averages over energy, so counts and shares are approximate.", "A shell's centre is the mean energy of the middle 80% of its filled states, over all its element's atoms, and its marks are the means around their 10% and 90% points. Its count includes its share of the bonds, so a formally empty shell has one too.", "Energies are from the valence-band top, and states are counted down to −12 eV, or −17 for Sm 5d, Al 3p and S 3p. A shell may have gaps between its marks, so its centre is a mean and needn't be a level. Weight in a distant band can pull a mark far out, and the centre too.", "The shares of the highest filled and the lowest empty state are means over any states that are degenerate with them. Those within 0.3 eV can differ, since a flatter band nearby can outweigh that state.", "The rest of the states lies in shells that aren't named, such as most elements' outer s, or in no orbital, as between the atoms. Most metals' empty p shells aren't projected on, so their neighbours' counts and shares take in part of that weight.", "The d shell of Sm is wide enough to take in part of the neighbours' states, so its weight in the filled states can be too high.", "The remaining notes are on the crystal's structure and ground state.", "Sm is calculated as trivalent, with its 4f electrons held in the core, so their moment and levels are left out. Its PAW file is pslibrary's, regenerated with an added f projector that was set by agreement with VASP.", "Sm's empty 4f level may really lie below the conduction band, and narrow the gap.", "r²SCAN can choose the wrong magnetic order, or give one to a crystal that really has none."], "caution": "The crystal's structure or ground state is in some doubt; see the notes after the results.", "values": {"filled_shells": {"Sm 5d": {"electrons_per_atom": 1.8, "centre_eV": null, "lower_mark_eV": null, "upper_mark_eV": -1.6}, "Mn 3d": {"electrons_per_atom": 5.3, "centre_eV": -2.71, "lower_mark_eV": -4.3, "upper_mark_eV": -0.6}, "Al 3p": {"electrons_per_atom": 1.6, "centre_eV": null, "lower_mark_eV": null, "upper_mark_eV": -2.4}, "S 3p": {"electrons_per_atom": 4.8, "centre_eV": -2.76, "lower_mark_eV": -4.6, "upper_mark_eV": -1.2}}, "shares_within_0.3_eV_of_the_valence_band_top_percent": {"S 3p": 57, "Mn 3d": 33, "Sm 5d": 6, "the rest": 3}, "shares_within_0.3_eV_of_the_conduction_band_bottom_percent": {"Sm 5d": 44, "Mn 3d": 40, "S 3p": 7, "the rest": 9}, "shares_of_the_highest_filled_state_percent": {"S 3p": 63, "Mn 3d": 29, "Sm 5d": 4, "the rest": 3}, "shares_of_the_lowest_empty_state_percent": {"Sm 5d": 47, "Mn 3d": 36, "S 3p": 7, "the rest": 10}}, "structure": {"cell": {"a": 9.856, "c": 6.156}, "sites": [["Sm", "6c", 0.15, 0.3784, 0], ["Mn", "2a", 0, 0, 0.3104], ["Al", "2b", "1/3", "2/3", 0.4221], ["S", "2b", "1/3", "2/3", 0.784], ["S", "6c", 0.0954, 0.5745, 0.2715], ["S", "6c", 0.0991, 0.2397, 0.5751]], "relaxed_in": "r²SCAN", "starting_structure": "a calculated one from the Materials Project"}, "ground_state": {"method": "r²SCAN", "program": "our DFT code", "energy_above_hull_meV_per_atom": 0, "magnetic_order_without_4f_moments": "antiferromagnetic"}, "notes_on_the_results": {"notes": ["Part of Sm 5d lies far down, among the s bands, which pull its lower mark down to −11.9 eV, and can pull its centre too, which comes out at −3.95 eV, so neither is given as a value.", "Part of Al 3p lies far down, among the s bands, which pull its lower mark down to −12.6 eV, and can pull its centre too, which comes out at −7.03 eV, so neither is given as a value.", "The remaining notes are on the crystal's structure and ground state.", "Without a U, the gap in r²SCAN of a compound with moments on an open d shell can be several times too narrow."]}, "run_times": {"this_property": ["Our DFT code, r²SCAN single point with density of states (24 atoms, 36 k-points, 441-point k-mesh for the density of states, spin-polarised): 2.7 min on 16 vCPUs (AMD EPYC)."]}}